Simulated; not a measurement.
{"formula": "NaBS2O8", "space_group": "P2/c", "property": "point defect", "of": {"defect": "F on O's site", "site": ["O", "4g", 0.1628, 0.1535, 0.9927]}, "method": {"name": "r²SCAN supercell at one k-point, searched from several starting structures in PBEsol, corrected for its size, and set against HSE06's band edges", "program": "VASP 6.6.1, with our DFT code for the band edges and the permittivity, and pydefect 0.10.1 for the correction", "known_error": "Twenty donors' levels were 0.15 eV from measured ones on average, but the seven deeper than 0.1 eV were 0.4 off and the worst 1.4, and localised holes were up to 0.8 eV too deep; formation energies were 0.5 eV off for Schottky and Frenkel pairs, nearly all in halides, and a like calculation of neutral oxygen vacancies was 0.8 eV off."}, "notes": ["The remaining notes are on the crystal's structure and ground state.", "The gap in r²SCAN is typically 20 to 30% too narrow, by our tests."], "caution": "Some of these results are doubtful; see the notes after them.", "values": {"host_band_gap_eV": 8.24, "stable_charges": [1, 0, -1], "transition_levels": [{"charges": "+1/0", "above_valence_band_eV": null, "below_conduction_band_eV": null}, {"charges": "0/-1", "above_valence_band_eV": 4.67, "below_conduction_band_eV": 3.57, "kind": "hole localised at the defect"}], "formation_energy_with_fermi_level_at_valence_band_top_eV": {"+1": -1.52, "0": 1.55, "-1": 6.23}, "formation_energy_with_fermi_level_in_mid_gap_eV": 1.55, "growth_for_these_energies": {"favours_the_defect": "most", "chemical_potentials_from_elements_at_0_K_eV": {"F": -2.59, "O": -1.56}, "in_equilibrium_with": ["solid SO₂ from the Materials Project", "solid NaBF₄ from the Materials Project"]}, "unpaired_electrons": {"+1": 0, "0": 1, "-1": 0}, "capture_of_a_carrier": {"charge_before": 0, "captures": "electron", "zero_phonon_line_eV": 3.57, "relaxation_energy_eV": 2.02, "mean_phonon_energy_meV": 83, "huang_rhys_factor": 24.4, "classical_barrier_to_nonradiative_capture_eV": 0.3, "emission_peak_if_radiative_eV": 1.55, "emission_width_at_300_K_eV": 1.0}}, "structure": {"cell": {"a": 5.513, "b": 7.535, "c": 7.77, "beta": 108.78}, "sites": [["Na", "2e", 0, 0.066, 0.25], ["B", "2f", 0.5, 0.5457, 0.25], ["S", "4g", 0.3685, 0.2746, 0.0051], ["O", "4g", 0.1628, 0.1535, 0.9927], ["O", "4g", 0.3224, 0.4422, 0.1038], ["O", "4g", 0.3257, 0.3406, 0.8111], ["O", "4g", 0.3747, 0.2121, 0.4131]], "relaxed_in": "r²SCAN", "starting_structure": "a calculated one from the Materials Project"}, "ground_state": {"method": "r²SCAN", "program": "our DFT code", "energy_above_hull_meV_per_atom": 0, "magnetic_order": "none"}, "notes_on_the_results": {"notes": ["Charges from +1 to −1 were calculated, in a supercell of 96 atoms whose images lie 11.0 Å apart. There, at one mean-value k-point, away from Γ, VASP relaxed twelve defect structures with PBEsol, and then, with r²SCAN, the best at each charge that the defect held. A relaxation stops, often at its first step in the second functional, once it is predicted to gain under 4 meV more in the first or 8 meV in the second, and that gain is counted. One that runs out of steps may have up to 50 meV left. The size correction (after Kumagai and Oba) uses a static permittivity of 3.4 to 5.9 by axis. Of three sites it is on the one that is lowest at a charge of +1, by 0.23 and 0.54 eV in PBEsol. Its other charges were started only there, and on another site its levels may differ. Of the four sites that O has, only three were calculated.", "Aligned by the mean electrostatic potential, HSE06's valence-band top lies 0.87 eV below r²SCAN's, and its conduction-band bottom 0.36 eV above r²SCAN's, whose gap is 7.01 eV with the supercell's settings. Unless it is said below, a deep level stays put while those edges move, so its depth changes by that edge's shift.", "The level (+1/0) isn't settled, since if the localised hole comes out too deep, it comes out too near the valence band. The crossing (+1/−1) doesn't depend on that, and lies 3.87 eV above the valence-band top. At the level (0/−1) the hole is localised on and around one F (one with 2 Na neighbours). Its energy is taken from the orbital that it empties, in the distorted cell with that orbital filled, since r²SCAN would spread it out, and moves with the valence-band top from r²SCAN to HSE06.", "At a charge of +1, it has 1 S at 1.54 Å, where O had 1 S at 1.43 Å. At a charge of −1, it has 2 Na at 2.12 Å and 1 S at 2.46 Å, where O had 1 S at 1.43 Å, and lies 0.8 Å off the site, and one O atom has moved 0.7 Å away from the defect's site. At a charge of 0 the defect has the localised hole. 37% of its orbital is on one F, with 30% on one S and 19% on one O nearby. The F's 2 bonds to Na, of 2.12 Å, lengthen by 0.17 Å. At one O, the angle between its two bonds opens from 129° to 148°. Of the atoms that hold it, one F and one O close from 3.90 to 3.32 Å.", "At a charge of 0 the defect can capture an electron from the conduction-band bottom, which frees 3.57 eV. The atoms then move, by 3.3 amu^½ Å in mass-weighted distance, and give 2.02 eV to phonons, so the emission peaks at 1.55 eV. Of that relaxation, 0.40 eV is the correction for the cell's size, mostly for the ions' polarisation beyond it. The motion and its forces are only those within the cell. By the forces that set off that motion, the phonons' mean energy is 83 meV, and so the Huang–Rhys factor is 24. That makes the band 0.96 eV wide at half its height in the cold, and 1.00 eV at 300 K. The two states' parabolas cross 0.30 eV up, which is the classical barrier to capture without light. Any error in HSE06's gap passes into these energies. Stiff modes rule the phonons' mean energy, so the Huang–Rhys factor is a lower bound. The electron is taken from its band's edge, though by this method it first traps itself in this crystal, by 2.86 eV, which would lower the zero-phonon line by as much. In our tests in GaN, this method's emission peaks were 0.15 to 0.9 eV too low.", "By this method a hole also traps itself in the perfect crystal, by 1.14 eV, so no more than the rest of its depth binds it to the defect.", "These numbers aren't settled, and are only for information. Counted from the valence-band top, the runs put the level (+1/0) at 3.08 eV.", "F₂ and O₂ are taken as no richer than at 1000 K and 1 bar, and all else is at 0 K. With the Fermi level less than 1.52 eV above the valence-band top, or less than 2.02 eV below the conduction-band bottom, its energy is below zero, so it would form until it had pushed the Fermi level back.", "The charge 0 may not be stable, since its hole moves with a band edge that may lie far beyond HSE06's. Only the nearest neighbours are listed, so longer bonds may be left out. HSE06 often makes so wide a gap too narrow, by a few tenths of an eV or, in the widest, by over 2 eV, so levels may lie further from one edge or both than is given, and one just inside the true gap may be missed. The edges' error also passes into the formation energies of charged states, and of those with a shallow or localised carrier."]}, "run_times": {"this_property": ["Our DFT code, r²SCAN single point (24 atoms, 36 k-points): 21 s on 4 vCPUs (Intel Xeon).", "Our DFT code, HSE06 single point (24 atoms, 20 k-points): 26 s on 16 vCPUs (AMD EPYC).", "Our DFT code, r²SCAN single point with band energies (24 atoms, 72 k-points, bands at 4 k-points): 4 s on 16 vCPUs (AMD EPYC).", "Our DFT code, r²SCAN DFPT Γ-point phonons, permittivity and Born charges with their ground state (24 atoms, 36 k-points, further k-points of its own for the field's response): 44 s on 16 vCPUs (AMD EPYC).", "pydefect, finite-size charge corrections, 16 runs: 2 to 5 s each on 4 vCPUs (Intel Xeon), summing to 45 s.", "Its runs, timed or not, include those on the perfect crystal, and any on an element, but not those behind its hull of competing phases."]}}